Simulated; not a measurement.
{"formula": "C16H16N6O12", "space_group": "P-1", "property": "band gap", "method": {"name": "HSE06, without phonons or spin–orbit coupling, but for the values that name the coupling", "program": "dft", "known_error": ""}, "notes": ["HSE06's band edges were sought on its k-mesh, at points where the ground state's bands lie at or near their edges, and where its own levels pointed to a narrower gap. So a place that symmetry doesn't fix is usually taken from those bands, and is only rough.", "Coordinates of k are in the reciprocal axes of the conventional cell."], "values": {"band_gap_eV": 3.42, "gap_type": "indirect, but nearly direct", "valence_top_at": "near k = (0, 0.33, −0.33)", "conduction_bottom_at": "zone-boundary point k = (0, 0, 0.5)", "least_direct_gap_eV": 3.44, "least_direct_gap_at": "zone-boundary point k = (0, 0, 0.5)", "band_gap_with_spin_orbit_eV": 3.42}, "structure": {"cell": {"a": 6.453, "b": 7.677, "c": 10.39, "alpha": 94.96, "beta": 107.49, "gamma": 97.6}, "sites": [["C", "2i", 0.0053, 0.4342, 0.0508], ["C", "2i", 0.1305, 0.9739, 0.2823], ["C", "2i", 0.2052, 0.8505, 0.5052], ["C", "2i", 0.217, 0.9974, 0.4364], ["C", "2i", 0.2814, 0.8756, 0.6464], ["C", "2i", 0.3061, 0.1655, 0.5087], ["C", "2i", 0.3722, 0.0402, 0.7219], ["C", "2i", 0.3833, 0.1826, 0.6499], ["H", "2i", 0.0694, 0.5004, 0.1552], ["H", "2i", 0.0788, 0.2392, 0.9312], ["H", "2i", 0.1572, 0.6414, 0.9645], ["H", "2i", 0.1489, 0.2145, 0.1004], ["H", "2i", 0.1377, 0.7195, 0.4489], ["H", "2i", 0.3065, 0.368, 0.0493], ["H", "2i", 0.3133, 0.2801, 0.4552], ["H", "2i", 0.433, 0.0566, 0.8317], ["O", "2i", 0.0949, 0.8174, 0.2243], ["O", "2i", 0.1, 0.1115, 0.2277], ["O", "2i", 0.1434, 0.5874, 0.6594], ["O", "2i", 0.3797, 0.7427, 0.8409], ["O", "2i", 0.4467, 0.5289, 0.3311], ["O", "2i", 0.4973, 0.6243, 0.1507], ["N", "2i", 0.1487, 0.3053, 0.0314], ["N", "2i", 0.2662, 0.7236, 0.7207], ["N", "2i", 0.4865, 0.356, 0.7278]], "relaxed_in": "r²SCAN+rVV10", "starting_structure": "a measured one from the Crystallography Open Database"}, "ground_state": {"method": "r²SCAN+rVV10", "program": "dft", "energy_above_hull_meV_per_atom": 425, "band_gap_eV": 2.16, "magnetic_order": "none"}, "notes_on_the_results": {"notes": ["Spin–orbit coupling doesn't change the gap in r²SCAN on this structure, and so is taken not to change HSE06's.", "The remaining notes are on the crystal's structure and ground state.", "Its volume ends 6% smaller than in the measured structure from which it began. The calculation leaves out thermal and zero-point expansion."]}, "run_times": {"this_property": ["HSE06 single point with band energies (50 atoms, 24 k-points, bands at 5 k-points): 54 s on 32 vCPUs (Intel Xeon).", "r²SCAN single point, 2 runs (50 atoms): 10 s (24 k-points) and 25 s (90 k-points) on 16 vCPUs (Intel Xeon).", "r²SCAN single point with band energies, 2 runs (50 atoms, 24 k-points): 19 s (bands at 45 k-points) and 21 s (bands at 82 k-points) on 16 vCPUs (Intel Xeon).", "r²SCAN+SOC single point with band energies (50 atoms, 24 k-points, with a search for the band edges over many further k-points): 41 s on 16 vCPUs (Intel Xeon).", "Together these used 60 vCPU-minutes.", "Of these, the runs added for a study of the band edges with spin–orbit coupling (methods run: r²SCAN, r²SCAN+SOC) used 31 vCPU-minutes.", "A calculation may also rest on runs that weren't added for it."]}}